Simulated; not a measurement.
{"formula": "K2GeOS2", "space_group": "C2/m", "property": "spin–orbit splittings at the band edges", "method": {"name": "r²SCAN with spin–orbit coupling", "program": "dft", "known_error": "In our tests on 11 semiconductors with no atom heavier than tellurium, r²SCAN's split-off energies were typically 5% under the measured ones (in Carrier and Wei, arXiv:cond-mat/0403409), while its gaps are usually too narrow, and its spin splittings have had only one test against measurement (Sakano et al., arXiv:1205.3005)."}, "notes": ["The bands, and so the gap, were made self-consistent with spin–orbit coupling, with no atom moved.", "The crystal has an inversion, which with time reversal keeps every level twofold, so no band's spins are split.", "Coordinates of k are in the reciprocal axes of the conventional cell.", "The remaining notes are on the crystal's structure and ground state.", "The gap in r²SCAN+rVV10 is typically 20 to 30% too narrow, by our tests."], "values": {"r²SCAN_gap_without_the_coupling_eV": 3.46, "r²SCAN_gap_with_the_coupling_eV": 3.46, "valence_top_at": "zone-boundary point k = (1, 0, 0)", "conduction_bottom_at": "Γ", "valence_spin_splitting_meV": 0, "valence_spin_splitting_coefficient_α_eV_Å": 0, "conduction_spin_splitting_meV": 0, "conduction_spin_splitting_coefficient_α_eV_Å": 0}, "structure": {"cell": {"a": 13.364, "b": 6.323, "c": 9.184, "beta": 130.12}, "sites": [["K", "4i", 0.0669, 0, 0.3133], ["K", "4i", 0.3137, 0, 0.1985], ["Ge", "4i", 0.385, 0, 0.8252], ["O", "4g", 0, 0.2973, 0], ["S", "4i", 0.2024, 0, 0.7707], ["S", "4i", 0.3817, 0, 0.5887]], "relaxed_in": "r²SCAN+rVV10", "starting_structure": "a calculated one, made by putting other elements into a structure from the Materials Project or the Crystallography Open Database and relaxing it with the learned potential PET-OMat"}, "ground_state": {"method": "r²SCAN+rVV10", "program": "dft", "energy_above_hull_meV_per_atom": 18, "magnetic_order": "none"}, "notes_on_the_results": {"notes": ["Without the coupling, neither edge is a threefold level that lies clear of the other bands, so no split-off energy is given."]}, "run_times": {"this_property": ["r²SCAN single point, 2 runs (12 atoms): 13 s (36 k-points) and 19 s (144 k-points) on 4 vCPUs (Intel Xeon).", "r²SCAN single point with band energies (12 atoms, 36 k-points, bands at 83 k-points): 10 s on 16 vCPUs (AMD EPYC).", "r²SCAN single point with band energies (12 atoms, 36 k-points, bands at 25 k-points): 10 s on 4 vCPUs (Intel Xeon).", "r²SCAN+SOC single point with band energies (12 atoms, 36 k-points, with a search for the band edges over many further k-points): 9 s on 16 vCPUs (AMD EPYC).", "Together these used 7.9 vCPU-minutes."]}}